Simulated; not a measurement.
{"material": "amorphous B₅₈N₂₉C₈H₅ at 2.771 g/cm³", "nominal_atomic_percent": {"B": 58.0, "C": 8.0, "H": 5.0, "N": 29.0}, "how_its_cells_were_made": "Learned potentials (NEPs) cooled 6 melts of about 104 atoms (starting temperature 3800 to 4000 K) at 8.4 to 35 K/ps, at the stated density. Of several coolings of each, the amorphous one of lowest energy was annealed by the learned potential PET-MAD. The amorphous ones were 6 from NEP89. VASP, in r²SCAN+rVV10 without spin, then relaxed each glass's atoms at 0 K. Springs hindered gas molecules from forming while it was hot. The density is an input. So fast a quench leaves far more dangling bonds than a real film has, and the composition may really crystallise or unmix.", "cell": "Number 2 of 6. One cell's values scatter about the glass's.", "atoms_in_the_cell": {"B": 61, "C": 9, "H": 5, "N": 30}, "structure": {"method": "A learned potential's quench, last relaxed in r²SCAN+rVV10 by our DFT code.", "cubic_cell_side_angstrom": 8.941, "positions_angstrom": {"B": [[6.34, 2.06, 5.4], [4.15, 0.72, 8.38], [3.93, 0.82, 5.08], [2.33, 6.76, 4.28], [4.37, 4.69, 8.52], [2.58, 1.13, 8.22], [4.0, 4.88, 1.21], [4.46, 5.49, 4.66], [0.61, 7.75, 0.55], [6.28, 5.84, 6.82], [5.66, 4.51, 0.87], [7.13, 8.17, 6.0], [5.01, 0.05, 0.97], [3.29, 2.13, 1.44], [2.61, 8.13, 6.5], [3.03, 7.06, 7.88], [0.37, 8.84, 2.0], [6.68, 7.19, 3.75], [3.57, 6.52, 1.36], [7.1, 0.91, 1.92], [4.72, 7.46, 5.29], [0.32, 0.13, 7.3], [2.4, 7.39, 0.51], [8.48, 2.44, 7.01], [5.45, 5.19, 2.4], [0.76, 5.01, 0.12], [5.75, 0.74, 4.48], [6.44, 3.99, 7.21], [6.92, 5.73, 0.69], [5.94, 5.31, 8.32], [7.36, 0.01, 8.37], [3.48, 3.47, 3.27], [1.98, 2.85, 5.13], [4.57, 0.95, 3.17], [3.48, 5.44, 6.96], [6.04, 3.77, 4.89], [2.17, 0.97, 3.55], [8.44, 3.81, 8.87], [1.8, 8.89, 1.1], [2.1, 3.11, 7.83], [0.49, 1.81, 0.41], [8.81, 1.23, 5.09], [4.68, 6.35, 7.82], [8.39, 4.16, 2.25], [0.13, 2.41, 2.99], [4.13, 7.75, 8.87], [5.08, 0.13, 7.19], [0.63, 4.45, 6.46], [6.39, 2.77, 3.56], [2.01, 6.31, 6.74], [7.8, 3.7, 4.81], [7.05, 7.33, 1.35], [1.7, 3.94, 1.38], [0.12, 6.64, 2.98], [1.32, 4.66, 3.74], [8.16, 5.95, 5.16], [2.98, 8.03, 1.99], [4.47, 7.21, 2.69], [8.59, 6.65, 7.45], [2.17, 1.78, 6.75], [4.16, 3.01, 6.5]], "C": [[1.04, 3.36, 0.08], [8.19, 4.91, 0.96], [6.09, 1.41, 2.99], [4.89, 6.07, 6.08], [3.48, 3.89, 7.52], [1.14, 2.99, 6.52], [6.62, 8.83, 0.87], [0.73, 5.59, 7.53], [4.98, 4.29, 3.69]], "H": [[0.35, 8.17, 5.4], [6.09, 3.4, 1.0], [1.6, 5.33, 1.04], [5.27, 2.19, 0.58], [2.77, 0.32, 4.5]], "N": [[3.86, 6.81, 4.09], [7.55, 6.63, 6.35], [8.0, 6.61, 3.93], [5.61, 3.12, 6.27], [6.48, 8.79, 7.17], [3.14, 3.71, 1.71], [8.65, 7.46, 1.82], [2.45, 3.95, 4.32], [8.71, 7.9, 8.21], [6.14, 8.12, 4.78], [8.6, 8.87, 5.76], [4.32, 8.67, 2.35], [3.34, 1.86, 2.98], [1.85, 7.26, 5.52], [4.08, 8.59, 6.04], [1.43, 6.07, 3.34], [1.98, 1.32, 0.65], [8.93, 4.72, 5.16], [4.51, 1.54, 0.67], [7.76, 3.31, 3.29], [3.3, 2.05, 5.72], [0.81, 3.76, 2.56], [7.88, 2.25, 5.57], [0.95, 1.71, 4.17], [1.75, 8.75, 2.69], [7.7, 3.5, 7.7], [5.9, 6.69, 2.68], [8.64, 1.33, 1.88], [8.61, 1.26, 8.05], [1.79, 0.35, 7.08]]}}, "density": {"method": "It's an input.", "g_per_cm3": 2.77}, "pressure": {"method": "The static pressure at that density, in r²SCAN+rVV10 by our DFT code.", "known_error": "It was within 1.5 GPa of VASP's in 19 films. It depends on the quench, and isn't a prediction of a deposited film's stress.", "gpa": 3.3}, "thermal_conductivity": {"method": "Calculated by the harmonic theory of Allen and Feldman, in r²SCAN+rVV10 without spin, by our plane-wave PAW DFT code. That relaxed the cell's atoms again at its volume, to 0.003 eV/Å, and found its force constants by perturbation theory, at 500 eV and the k-point (¼, ¼, ¼). They were interpolated to 4×4×4 wavevectors, with the long-ranged forces of the Born charges. A mode's diffusivity sums its couplings to the others by the heat flux, and we gave that sum's delta function a Gaussian's standard deviation of 2.4 meV, which is four spacings of the lower half of the modes. The modes have Bose–Einstein statistics, and the structure is frozen at every temperature. Anharmonicity, the long free paths of sound waves, any electrons' heat and a film's interfaces are left out.", "known_error": "It failed its check, and can read far too low. For 17 films of silicon nitride, silicon and carbon at room temperature, it gave a median 0.7 of the measured value, and 0.4 to 1.0 for eight in ten. It told them apart no better than one constant does. Hydrogenated silicon came out at a third of the measured value, and a bulk diamond-like carbon at under a tenth. Three carbon films read 0.8 to 1.5 at room temperature, and 0.4 to 0.9 at 100 K.", "cautions": ["Some of these results are doubtful; see the notes after them."], "at_300_k_w_per_m_k": 1.94, "along_x_y_and_z_at_300_k_w_per_m_k": [2.1, 1.72, 2.01], "by_temperature_w_per_m_k": {"100 K": 0.457, "150 K": 0.872, "200 K": 1.28, "250 K": 1.64, "300 K": 1.94, "400 K": 2.37, "500 K": 2.65, "600 K": 2.83}, "notes_on_the_results": {"cautions": ["In this cell, halving or doubling the Gaussian changes the value at 300 K by 11%.", "In this cell, halving or doubling the Gaussian changes the value at 100 K by 34%."]}}, "dielectric_response": {"method": "Perturbation theory in r²SCAN+rVV10 by our DFT code, on a shifted 2×2×2 mesh, with the ions' part from the harmonic modes at Γ. One soft mode can dominate that part in a cell.", "known_error": "These weren't checked against measurements, and defect levels in a quenched cell's gap can inflate them. In 16 cells the electronic constant was a median 7% above that of a method in VASP, and the static one 11%.", "electronic_dielectric_constant": 7.16, "static_dielectric_constant": 12.5, "mean_born_charges_e": {"B": 1.43, "C": -2.05, "H": 0.04, "N": -2.3}}, "run_times": ["r²SCAN+rVV10 relaxation, perturbation theory with a field and Allen–Feldman sums in our DFT code (105 atoms): 394 s on 16 vCPUs (AMD EPYC)."]}